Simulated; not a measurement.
{"formula": "Sr2CaPbS4", "space_group": "P2/m", "property": "relaxed structure and formation energy", "method": {"name": "r²SCAN+rVV10", "program": "dft"}, "notes": ["A learned potential took the relaxation's first steps, and DFT finished it. No distortion of lower symmetry was looked for, except any that an order of spins or orbitals brings, so the crystal may be unstable against one.", "The values with spin–orbit coupling rest on a further run, with no atom moved. All the others leave it out. In our tests on four compounds of Pb, formation energies lay 0.12 eV per atom below measured enthalpies on average without the coupling, and 0.03 below with it.", "The hull is built from a list of measured and predicted phases of these elements, in the same method. Most of those were relaxed by a learned potential and then loosely by DFT, which in a few left the potential's cell as it was.", "Without spin–orbit coupling, which lowers free atoms of Tl, Pb, Bi and Po, the cohesive energy is too high.", "A label such as Sr1 counts that element's sites, in the structure's order.", "Our list of phases has no other structure of this formula, so none was compared.", "The gap in r²SCAN+rVV10 is typically 20 to 30% too narrow, by our tests.", "With spin–orbit coupling a gap in r²SCAN+rVV10 is usually too narrow, so it needn't be nearer the real one than the gap without."], "values": {"formation_energy_eV_per_atom": -2.015, "energy_above_hull_meV_per_atom": 25, "cohesive_energy_eV_per_atom": 4.7, "band_gap_eV": 2.56, "gap_is_direct": false, "least_direct_gap_eV": 2.88, "density_g_per_cm3": 4.4, "volume_Å3_per_atom": 25.98, "magnetic_order": "none", "formation_energy_with_spin_orbit_eV_per_atom": -1.982, "band_gap_with_spin_orbit_eV": 2.43, "least_direct_gap_with_spin_orbit_eV": 2.51, "dimensions_of_bonding": 3, "is_polar": false, "nearest_neighbours_Å": {"Ca–S": 2.9, "Sr–S": 2.95, "Pb–S": 2.97}, "neighbours": {"Sr1": "6 S (4 at 2.95 and 2 at 2.96 Å) [SrS₆ octahedron]", "Sr2": "6 S at 3.02 Å [SrS₆ octahedron]", "Ca": "6 S (2 at 2.90 and 4 at 2.91 Å) [CaS₆ octahedron]", "Pb": "6 S at 2.97 Å [PbS₆ octahedron]", "S1": "2 Ca at 2.91 Å, 3 Sr (1 at 2.96 and 2 at 3.02 Å) and 1 Pb at 2.97 Å", "S2": "1 Ca at 2.90 Å, 3 Sr (2 at 2.95 and 1 at 3.02 Å) and 2 Pb at 2.97 Å"}, "lowest_mixture_of_other_formulas": [{"formula": "Sr3PbS4", "space_group": "Pm-3m", "share_of_atoms": 0.5, "formation_energy_eV_per_atom": -2.042, "structure_is_from": "our own calculations"}, {"formula": "CaS", "space_group": "Fm-3m", "share_of_atoms": 0.25, "formation_energy_eV_per_atom": -2.485, "structure_is_from": "the Materials Project"}, {"formula": "SrPbS2", "space_group": "P4/mmm", "share_of_atoms": 0.25, "formation_energy_eV_per_atom": -1.591, "structure_is_from": "OQMD"}], "energy_above_that_mixture_meV_per_atom": 25}, "structure": {"cell": {"a": 7.233, "b": 4.185, "c": 7.279, "beta": 109.42}, "sites": [["Sr", "1a", 0, 0, 0], ["Sr", "1f", 0, 0.5, 0.5], ["Ca", "1e", 0.5, 0.5, 0], ["Pb", "1g", 0.5, 0, 0.5], ["S", "2m", 0.2584, 0, 0.7596], ["S", "2n", 0.2534, 0.5, 0.2435]], "relaxed_in": "r²SCAN+rVV10", "before_relaxation": {"source": "a calculated one from the Alexandria database", "space_group": "P2/m", "cell": {"a": 7.295, "b": 4.218, "c": 7.338, "beta": 109.45}, "sites": [["Sr", "1a", 0, 0, 0], ["Sr", "1f", 0, 0.5, 0.5], ["Ca", "1e", 0.5, 0.5, 0], ["Pb", "1g", 0.5, 0, 0.5], ["S", "2m", 0.258, 0, 0.7596], ["S", "2n", 0.2527, 0.5, 0.2427]]}}, "notes_on_the_results": {"notes": ["Through its 6 S, Sr1 shares edges with 6 Sr, 4 Ca and 2 Pb, and corners with 6 Pb. Through its 6 S, Sr2 shares edges with 6 Sr, 2 Ca and 4 Pb, and corners with 6 Ca. Through its 6 S, Ca shares edges with 6 Sr, 2 Ca and 4 Pb, and corners with 6 Sr. Through its 6 S, Pb shares edges with 6 Sr, 4 Ca and 2 Pb, and corners with 6 Sr.", "The formation energy is relative to fcc Sr (ferromagnetic in r²SCAN+rVV10, unlike the real metal; the moments lower that metal by about 8 meV per Sr atom), fcc Ca, fcc Pb and orthorhombic S₈.", "No moments survive from a start with parallel spins.", "The band gap is indirect, from the zone-boundary point k = (0, 0, 0.5) to Γ. The least direct gap lies at the zone-boundary point k = (0.5, 0, 0). Here k is in the reciprocal axes of the conventional cell."], "on_the_method": {"known_error": "On compounds with a large volume per atom in our tests, it missed measured formation enthalpies by 0.06 eV per atom and volumes by 1.7% on average. Its competing phases and elements may have used any of our builds. Put on one zero, their energies agreed within 0.13 meV per atom in nine of ten, but about one magnetic run in fifty ended in another state."}}, "run_times": {"relaxation_and_ground_state": ["The learned potential PET-MAD, first guess at the structure, which DFT may not use (8 atoms): 9 s on 4 vCPUs (AMD EPYC).", "r²SCAN+rVV10 single point, 2 runs (8 atoms): 6 s (32 k-points) and 15 s (48 k-points, spin-polarised) on 4 vCPUs (Intel Xeon).", "r²SCAN+rVV10 relaxation (8 atoms, 48 k-points, 6 steps): 18 s on 4 vCPUs (Intel Xeon).", "r²SCAN+rVV10 relaxation (8 atoms, 200 k-points, 2 steps): 6 s on 16 vCPUs (Intel Xeon).", "r²SCAN+rVV10 single point with band energies (8 atoms, 48 k-points, bands at 114 k-points): 10 s on 16 vCPUs (Intel Xeon).", "r²SCAN+rVV10 single point with band energies (8 atoms, 48 k-points, bands at 43 k-points): 20 s on 4 vCPUs (Intel Xeon).", "r²SCAN+rVV10+SOC single point with band energies, 2 runs (8 atoms, 32 k-points): 9 s (bands at 12 k-points) and 9 s (with a search for the band edges over many further k-points) on 16 vCPUs (Intel Xeon).", "Together these used 14 vCPU-minutes."]}}